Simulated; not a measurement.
{"material": "amorphous AlN", "defect": "interstitial H", "method": "These results are calculated by density functional theory, in the hybrid HSE06 unless a key names another functional. The film is modelled by 6 periodic cells, with no surface, which were chosen from 12 for a low energy and a wide gap. First the learned potential PET-MAD-S 1.6 quenched them from the melt at about 100 K/ps, with springs to keep hot anions from pairing. r²SCAN then aged each by keeping whichever of over 100 local disturbances lowered it, and r²SCAN+rVV10 relaxed it to zero stress. Plain r²SCAN then relaxed its atoms once more. Each site is a random hollow of a cell. The film only relaxes about the defect, and isn't melted or annealed with it, so an impurity that was there during growth may be bonded otherwise. The search can move the defect by a bond or more, and to another place at each charge. Our plane-wave PAW DFT code relaxed each charge at fixed volume and spin, first in r²SCAN (500 eV) from distorted starts and from the neighbouring charges' structures, and then in HSE06 (450 eV) from the best of those, at the k-point (¼, ¼, ¼), with Γ too for the band edges. Spin–orbit coupling and zero-point motion are left out. Charged cells have Kumagai and Oba's correction, and vertical levels that of Gake et al., both in our own code, with the film's dielectric constants from perturbation theory in r²SCAN, at Γ in one to three of its cells.", "known_error": "In our tests, mostly on vacancies, H and main-group guests in oxides and nitrides, a site's thermodynamic level in HSE06 moved by 0.05 eV in VASP at the same structures (root mean square), by 0.2 in a cell four times as large, and by 0.2 with 60% more starts, which moved a mean of six sites by 0.1. Most hardly moved, and a few by 1 eV or more. Those starts moved HSE06's vertical levels by 0.4 eV, and formation energies in both HSE06 and r²SCAN by 0.2, apart from two sites in Si₃N₄. Where we compared them, HSE06's gaps of such cells lay from about 1.5 eV under measured ones (SiO₂ and AlN) to about 1 over (Nb₂O₅), so whether a level near an edge is in a real film's gap isn't settled.", "check_against_measurements": "We found no measured level of an identified defect in an amorphous nitride. In HSE06, eleven vertical levels in amorphous oxides were 0.9 eV from measured absorption, photoemission and detrapping energies (root mean square), which misses our bar of 0.6, though an absorption also has the attraction that these leave out. The error in a change was 1.2 eV, against 2.1 for predicting none. HSE06's thermodynamic levels in two silicate glasses failed against redox potentials in melts: under 80% of pairs were in order, and changes were worse than predicting none. A melt compensates each charge and these cells don't, and the errors follow the defect's charge, by about 1 eV for each unit.", "definitions": "A level is the Fermi level at which two relaxed charges are equal in energy, whatever barrier lies between them. A vertical level keeps the atoms of its first charge, and has no attraction between electron and hole. Each method's edges are its own highest filled and lowest empty levels of the same cell with nothing added. They can be tail states, and they and the film's own traps can lie on the miscoordinated atoms that a fast quench leaves. U is the level at which a charge gains an electron less that at which it loses one. It is given only at sites where every carrier is on or beside the defect, so its mean needn't be the difference of the mean levels. A carrier counts as spread if under about half of it lies in a sphere of 15 atoms' volume. So small a cell can't hold a shallow, hydrogen-like state. A state with no unpaired electron is spin-restricted. Each method has its own state of each charge, which is the lowest that it found, except that one with a spread carrier has to be 0.7 eV lower to count, and one with a carrier trapped elsewhere 0.5 eV. Charges that weren't tried can be lower, as the film itself can trap further carriers. A bond is any contact within 0.45 Å of the covalent radii's sum that no third atom bridges at over 80°. Formation energies have the Fermi level at the method's own valence edge, and exchange atoms with H₂ molecules. They leave out what the glass itself gained, where undoing the defect shows a gain. An atom's spin or share is that in its Voronoi cell.", "charges_tried": ["+1", "0", "−1"], "site": "5 of 6", "place_angstrom": [7.51, 7.34, 4.32], "the_host_cells_atoms_by_number_of_bonds_in_r2scan": {"Al": {"3": 2, "4": 50, "5": 2}, "N": {"3": 3, "4": 48, "5": 3}}, "structure_before_relaxing_made_from_the_r2scan_host": {"lattice_angstrom": [[10.479, -0.015, 0.032], [-0.015, 10.631, 0.062], [0.032, 0.062, 10.522]], "positions_angstrom": {"Al1": [3.15, 1.69, 5.89], "Al2": [1.75, 6.84, 5.74], "Al3": [10.29, 4.78, 3.6], "Al4": [6.52, 10.63, 10.24], "Al5": [8.08, 7.09, 2.48], "Al6": [2.25, 2.77, 8.8], "Al7": [0.48, 4.71, 6.62], "Al8": [5.97, 8.87, 3.47], "Al9": [9.98, 8.97, 7.02], "Al10": [8.47, 1.55, 9.95], "Al11": [3.83, 9.45, 5.52], "Al12": [2.97, 8.74, 2.9], "Al13": [4.85, 1.46, 7.86], "Al14": [4.55, 6.6, 1.9], "Al15": [8.0, 0.51, 7.07], "Al16": [7.97, 5.59, 5.41], "Al17": [8.32, 9.63, 1.28], "Al18": [0.63, 9.84, 2.33], "Al19": [9.01, 6.24, 8.34], "Al20": [2.17, 10.35, 8.19], "Al21": [5.87, 0.84, 5.16], "Al22": [10.29, 8.22, 10.36], "Al23": [2.81, 4.69, 3.76], "Al24": [1.4, 5.69, 9.27], "Al25": [7.61, 2.98, 6.95], "Al26": [4.69, 9.55, 8.3], "Al27": [9.5, 5.53, 0.59], "Al28": [3.67, 4.59, 6.86], "Al29": [9.61, 3.19, 1.52], "Al30": [6.46, 1.45, 2.33], "Al31": [1.29, 6.65, 1.68], "Al32": [5.45, 3.51, 4.5], "Al33": [6.77, 8.62, 6.18], "Al34": [7.8, 8.93, 8.92], "Al35": [0.27, 1.67, 6.6], "Al36": [8.44, 10.18, 4.32], "Al37": [1.11, 10.14, 5.19], "Al38": [10.3, 7.6, 4.13], "Al39": [8.29, 2.49, 4.54], "Al40": [2.15, 4.25, 1.29], "Al41": [4.29, 5.2, 9.83], "Al42": [3.2, 1.28, 3.08], "Al43": [3.3, 7.14, 7.7], "Al44": [6.4, 7.1, 0.09], "Al45": [0.46, 1.57, 3.57], "Al46": [6.67, 4.56, 1.71], "Al47": [0.76, 0.87, 0.32], "Al48": [4.6, 3.0, 1.59], "Al49": [9.87, 3.48, 9.01], "Al50": [4.78, 6.69, 4.98], "Al51": [6.12, 6.61, 7.74], "Al52": [3.08, 8.1, 10.41], "Al53": [7.17, 4.3, 9.81], "Al54": [3.65, 0.27, 0.32], "N55": [0.52, 8.19, 5.66], "N56": [8.35, 9.56, 6.15], "N57": [5.46, 4.02, 0.19], "N58": [6.38, 1.46, 6.85], "N59": [1.44, 0.96, 2.08], "N60": [7.03, 8.83, 0.12], "N61": [2.55, 4.32, 9.96], "N62": [4.51, 6.86, 0.05], "N63": [4.45, 1.88, 4.63], "N64": [1.21, 5.18, 4.79], "N65": [0.7, 3.12, 7.72], "N66": [4.61, 1.12, 1.71], "N67": [10.1, 2.3, 10.51], "N68": [3.46, 7.63, 5.92], "N69": [1.12, 8.05, 2.85], "N70": [10.17, 9.85, 0.72], "N71": [7.52, 0.82, 0.94], "N72": [9.23, 7.23, 1.07], "N73": [8.23, 4.23, 0.87], "N74": [10.2, 10.42, 3.93], "N75": [2.76, 10.07, 4.18], "N76": [8.03, 3.07, 8.78], "N77": [2.99, 3.21, 2.56], "N78": [7.16, 3.85, 5.32], "N79": [7.3, 1.01, 3.95], "N80": [6.04, 3.28, 2.76], "N81": [4.96, 0.36, 9.4], "N82": [1.91, 5.82, 7.39], "N83": [6.17, 8.52, 7.93], "N84": [3.09, 8.7, 8.66], "N85": [1.46, 1.66, 5.15], "N86": [6.47, 6.35, 1.88], "N87": [8.98, 1.88, 6.21], "N88": [9.02, 6.21, 3.88], "N89": [6.53, 6.78, 5.82], "N90": [3.71, 0.08, 6.93], "N91": [3.1, 9.31, 1.16], "N92": [3.58, 2.82, 7.44], "N93": [2.9, 5.79, 2.19], "N94": [2.22, 0.99, 9.6], "N95": [9.24, 5.37, 6.74], "N96": [5.63, 9.62, 5.1], "N97": [1.43, 7.2, 10.4], "N98": [7.24, 6.08, 9.14], "N99": [9.44, 8.08, 8.59], "N100": [7.76, 8.91, 3.01], "N101": [4.2, 4.88, 5.02], "N102": [8.02, 0.14, 8.86], "N103": [0.66, 10.47, 7.12], "N104": [4.56, 7.74, 3.34], "N105": [0.38, 4.84, 1.72], "N106": [4.53, 5.74, 8.02], "N107": [10.12, 5.24, 9.42], "N108": [9.69, 2.97, 3.39], "H109": [7.51, 7.34, 4.32]}}, "gap_in_hse06_ev": 3.39, "gap_in_r2scan_ev": 2.66, "levels": [{"charges": "+1/0", "above_valence_edge_in_hse06_ev": 2.55, "below_conduction_edge_in_hse06_ev": 0.84, "above_valence_edge_in_r2scan_ev": 1.94, "notes_on_hse06": ["Here the spin changes on the atoms beside the H, and hardly on the H itself."]}, {"charges": "0/−1", "above_valence_edge_in_hse06_ev": 1.77, "below_conduction_edge_in_hse06_ev": 1.62, "above_valence_edge_in_r2scan_ev": 1.13, "notes_on_hse06": ["Here the spin changes on the atoms beside the H, and hardly on the H itself."]}, {"charges": "+1/−1", "above_valence_edge_in_hse06_ev": 2.16, "below_conduction_edge_in_hse06_ev": 1.23, "above_valence_edge_in_r2scan_ev": 1.54}], "vertical_levels": [{"from_charge": "0", "to_charge": "+1", "above_valence_edge_in_hse06_ev": 1.48, "below_conduction_edge_in_hse06_ev": 1.91}], "u_by_charge_in_hse06_ev": {"0": -0.78}, "states_in_hse06": [{"charge": "+1", "unpaired_electrons": 0, "carriers": "on or beside the defect", "lowest_of_the_charges_tried_at_fermi_levels": "below 2.16 eV", "formation_energy_in_hse06_ev": -2.46, "formation_energy_in_r2scan_ev": -1.81, "correction_included_in_hse06_ev": 0.21, "bonds_of_the_added_H": "N at 1.02 Å", "unpaired_electrons_tried_in_either_method": [0], "starts": {"HSE06": 1, "r²SCAN": 33}, "largest_force_ev_per_angstrom": 0.013, "relaxed_positions_of_atoms_that_moved_over_0.15_angstrom": {"N91": [3.36, 9.27, 1.15], "H109": [4.38, 9.15, 1.23]}}, {"charge": "0", "unpaired_electrons": 1, "carriers": "on or beside the defect", "formation_energy_in_hse06_ev": 0.09, "formation_energy_in_r2scan_ev": 0.13, "bonds_of_the_added_H": "N at 1.03 Å", "atoms_with_most_spin": [{"atom": "Al8", "spin": 0.41, "from_the_added_atom_angstrom": 2.6, "bonds": "N at 1.88, N at 1.89, N at 1.95 Å"}], "unpaired_electrons_tried_in_either_method": [1], "starts": {"HSE06": 1, "r²SCAN": 26}, "largest_force_ev_per_angstrom": 0.019, "relaxed_positions_of_atoms_that_moved_over_0.15_angstrom": {"Al8": [5.94, 9.06, 3.35], "Al54": [3.61, 0.4, 0.24], "N91": [3.33, 9.29, 1.15], "H109": [4.35, 9.24, 1.3]}}, {"charge": "−1", "unpaired_electrons": 0, "lowest_of_the_charges_tried_at_fermi_levels": "above 2.16 eV", "formation_energy_in_hse06_ev": 1.87, "formation_energy_in_r2scan_ev": 1.27, "correction_included_in_hse06_ev": 0.17, "bonds_of_the_added_H": "Al at 1.58, Al at 1.92 Å", "unpaired_electrons_tried_in_either_method": [0], "starts": {"HSE06": 1, "r²SCAN": 24}, "largest_force_ev_per_angstrom": 0.013, "relaxed_positions_of_atoms_that_moved_over_0.15_angstrom": {"Al8": [5.99, 8.99, 3.39], "Al30": [6.33, 1.3, 2.33], "Al38": [10.19, 7.72, 4.08], "N66": [4.49, 1.25, 1.59], "N100": [7.91, 8.85, 3.09], "H109": [5.68, 10.13, 2.34]}}]}